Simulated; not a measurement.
{"formula": "Mn2VGe", "space_group": "P4/mmm", "property": "magnetic moments under pressure", "method": {"name": "r²SCAN, from cells of slightly less and more volume with the shape and atoms relaxed, at 0 K", "program": "dft", "known_error": "In our tests of r²SCAN on three strongly magnetic metals, the net moment's fall with pressure was within 12% of the measured one in two of them, but three times too small in YFe₂, and in 29 crystals whose d ln m/d ln V was 1 or more, another meta-GGA found no magnetic order in half, and typically differed by a factor of two in the rest."}, "notes": ["r²SCAN can give V, Cr or Mn moments that are too large, or that the real metal lacks, and may then make it far too soft. In one test, on ten metals in which a third or more of the atoms were of those elements and had at least 1 μB, three bulk moduli were 24 to 43% below the measured ones, and the rest within 18%.", "The remaining notes are on the crystal's structure and ground state.", "r²SCAN can give a metal moments that are too large, or that the real one lacks, and can choose the wrong order.", "r²SCAN's large moments on Mn made several metals' volumes over 5% too large in our tests."], "caution": "The crystal's structure or ground state is in some doubt; see the notes after the results.", "values": {"log_moment_slope_with_log_volume": 1.04, "hydrostatic_bulk_modulus_GPa": 92.9}, "structure": {"cell": {"a": 4.028, "c": 3.472}, "sites": [["Mn", "2e", 0, 0.5, 0.5], ["V", "1a", 0, 0, 0], ["Ge", "1c", 0.5, 0.5, 0]], "relaxed_in": "r²SCAN", "starting_structure": "a calculated one from the Open Quantum Materials Database"}, "ground_state": {"method": "r²SCAN", "program": "dft", "energy_above_hull_meV_per_atom": 8, "magnetic_order": "ferrimagnetic"}, "notes_on_the_results": {"notes": ["With 2% less and more volume (steps of 0.02 in ln V), and the shape and atoms relaxed, in the same magnetic order, the pressure changes by +1.89 and −1.82 GPa, which is a bulk modulus of 92.9 GPa. Each 1% of volume changes a by 0.28% and c by 0.44%.", "The integral of the spin density's size, which is 2.37 μB per atom, changes by −2.16% when squeezed and by +2.02% when stretched, so d ln m/d ln V is 1.04. The net moment changes by −0.086 and +0.066 μB per formula unit.", "The remaining notes are on the crystal's structure and ground state.", "Another structure of this formula, one from the Materials Project in space group Fm-3m, lies 8 meV per atom below the crystal."]}, "run_times": {"this_property": ["r²SCAN relaxation in a fixed cell, 5 runs (4 atoms, 3,718 k-points, spin-polarised, 1 step): 6 to 40 s each on 16 vCPUs, summing to 1.9 min."]}}